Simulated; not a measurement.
{"formula": "Cd2SnGeAs4", "space_group": "I-4", "property": "Raman spectrum", "method": {"name": "harmonic modes at Γ, from force constants by displacements in r²SCAN+rVV10, and Born charges and Raman tensors by perturbation theory in r²SCAN, with Placzek's formula for a powder's areas at 532 nm and 300 K, off resonance", "program": "The DFT code, with our own scripts for the modes, their symmetries and their areas", "known_error": "In our tests on 40 insulators, half of 110 measured Raman lines were met within 1.4%, and nine in ten within 7%."}, "notes": ["Those differ slightly, which adds to the error of any difference between the runs, and can by itself fail a check.", "Strongest means of largest area. Widths aren't calculated, and a narrow line may stand taller.", "Only a few kinds of bond are examined in naming a mode's motion, so it may also stretch others.", "The k-points can move a metal's low modes far: in our tests a denser mesh raised one by half in one metal, and made a large imaginary one real in another.", "The values leave out spin–orbit coupling."], "caution": "Some of these results are doubtful; see the notes after them.", "structure": {"cell": {"a": 6.034, "c": 11.614}, "sites": [["Cd", "2a", 0, 0, 0], ["Cd", "2c", 0, 0.5, 0.25], ["Sn", "2b", 0, 0, 0.5], ["Ge", "2d", 0, 0.5, 0.75], ["As", "8g", 0.2337, 0.264, 0.6306]], "relaxed_in": "r²SCAN+rVV10", "starting_structure": "a calculated one from the Materials Project"}, "values": {"lines_allowed_by_symmetry": 15, "strongest_line_cm-1": null, "strongest_line_percent_of_area": null, "strongest_line_efficiency_1e-9_per_cm_per_sr": null, "total_efficiency_1e-9_per_cm_per_sr": null, "lines": [{"frequency_cm-1": 43, "symmetry": "E", "area_percent_of_strongest": null, "kinetic_energy_and_motion": "Cd 60%, As 31%"}, {"frequency_cm-1": 64, "symmetry": "B", "area_percent_of_strongest": null, "kinetic_energy_and_motion": "Cd 43%, Sn 29%, As 23%"}, {"frequency_cm-1": 70, "symmetry": "B", "area_percent_of_strongest": null, "kinetic_energy_and_motion": "Cd 67%, As 19%"}, {"frequency_cm-1": 83, "symmetry": "E", "area_percent_of_strongest": null, "kinetic_energy_and_motion": "As 34%, Sn 28%, Cd 23%"}, {"frequency_cm-1": 147, "symmetry": "E", "area_percent_of_strongest": null, "kinetic_energy_and_motion": "Cd 53%, Ge 17%, As 16%"}, {"frequency_cm-1": 177, "symmetry": "B", "area_percent_of_strongest": null, "kinetic_energy_and_motion": "Cd 31%, Sn 28%, Ge 22%"}, {"frequency_cm-1": 181, "symmetry": "A", "area_percent_of_strongest": null, "kinetic_energy_and_motion": "As 100%"}, {"frequency_cm-1": 186, "symmetry": "A", "area_percent_of_strongest": null, "kinetic_energy_and_motion": "As 100%"}, {"frequency_cm-1": 196, "symmetry": "E", "area_percent_of_strongest": null, "kinetic_energy_and_motion": "As 69%, Cd 30%"}, {"frequency_cm-1": 197, "symmetry": "B", "area_percent_of_strongest": null, "kinetic_energy_and_motion": "As 72%, Cd 23%"}, {"frequency_cm-1": 202, "symmetry": "A", "area_percent_of_strongest": null, "kinetic_energy_and_motion": "As 100%"}, {"frequency_cm-1": 225, "symmetry": "E", "area_percent_of_strongest": null, "kinetic_energy_and_motion": "As 62%, Sn 34%"}, {"frequency_cm-1": 232, "symmetry": "B", "area_percent_of_strongest": null, "kinetic_energy_and_motion": "As 72%, Sn 22%"}, {"frequency_cm-1": 257, "symmetry": "B", "area_percent_of_strongest": null, "kinetic_energy_and_motion": "As 51%, Ge 48%; stretches Ge–As"}, {"frequency_cm-1": 257, "symmetry": "E", "area_percent_of_strongest": null, "kinetic_energy_and_motion": "Ge 52%, As 46%; stretches Ge–As"}], "optical_modes_by_where_symmetry_allows_them": {"Raman": "3A", "Raman and infrared": "6B + 6E"}, "mean_electronic_permittivity": null}, "ground_state": {"method": "r²SCAN+rVV10", "program": "dft", "energy_above_hull_meV_per_atom": 3, "magnetic_order": "none"}, "notes_on_the_results": {"notes": ["In r²SCAN+rVV10 the crystal has almost no gap, so any laser would be in resonance.", "In r²SCAN+rVV10 the gap is only 0.07 eV, under our limit of 0.1 eV, below which the response to a field may not be converged.", "In r²SCAN+rVV10 the least direct gap is only 0.07 eV, under our limit of 0.7 eV, below which a response of third order depends strongly on the gap, and may not be converged. So the lines' areas, the permittivity and any longitudinal frequency are unsettled, and nothing that rests on them counts as a value.", "Its lines under 50 cm⁻¹ aren't counted among the strongest, in the shares or in the efficiencies. They lie close to the laser's own line, and their areas go nearly as the inverse square of an unsure frequency. As calculated, and in percent of the strongest line above 50 cm⁻¹, the area is 17 at 43 cm⁻¹.", "By the unsettled areas, the line of largest area above 50 cm⁻¹, at 186 cm⁻¹ and of symmetry A, has an efficiency of 101627 × 10⁻⁹ per cm and steradian, and 24% of the area of all the transverse lines above 50 cm⁻¹. Together, they have 415961 × 10⁻⁹ per cm and steradian.", "The line at 257 cm⁻¹ is 97% as strong as the strongest, so a small error could make them change places.", "In the vibration at 186 cm⁻¹, with the largest move of an atom taken as 0.1 Å, the first-order changes of length include +0.03 Å for Ge–As (2.44 Å long), +0.08 Å for Sn–As (2.61 Å long) and −0.07 to −0.05 Å for Cd–As (2.63 to 2.65 Å long, and changing most at 2.63).", "With a least direct gap of only 0.07 eV in r²SCAN+rVV10, the Raman strengths are rough, and in our test a gap of 1.2 eV gave ZnO the wrong strongest line. They grow fast as a gap narrows, so any error in the gap shows in them, and a laser of 2.33 eV that is near the real gap, or above it, gives other strengths, by resonance.", "Polar modes are given at their transverse frequencies, with only the Raman area that is scattered within about 15 cm⁻¹ of those. Their longitudinal and oblique waves scatter at other frequencies, up to 265 cm⁻¹, and are left out of the lines, the total and the shares.", "A separate calculation of its harmonic spectrum, by frozen waves, found no imaginary mode at its own wavevectors.", "The remaining notes are on the crystal's structure and ground state.", "In r²SCAN+rVV10, a gap as narrow as this crystal's is often half the real one, or less."]}, "run_times": {"this_property": ["r²SCAN+rVV10 finite-difference Γ-point phonons with their ground state (8 atoms, 432 k-points): 7.6 min on 16 vCPUs (AMD EPYC).", "r²SCAN+rVV10 finite-difference Γ-point phonons with their ground state (8 atoms, 200 k-points): 2.7 min on 16 vCPUs (AMD EPYC).", "r²SCAN DFPT permittivity and Born charges with their ground state (8 atoms, 200 k-points, 7×7×7 k-mesh for the density and further k-points of its own for the field's response): 3.2 min on 16 vCPUs (AMD EPYC).", "r²SCAN DFPT Raman tensors and χ⁽²⁾ with their ground state (8 atoms, 4×4×4 k-mesh, 8×8×8 k-mesh for the density and further k-points of its own for the field's response): 18 min on 16 vCPUs (AMD EPYC).", "Together these used 8.3 vCPU-hours."]}}